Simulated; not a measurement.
{"formula": "IrPtSi2", "space_group": "Pmc2_1", "property": "Mössbauer parameters", "of": {"nucleus": "193Ir"}, "method": {"name": "r²SCAN", "program": "dft", "known_error": "These runs use's own PAW data, which differ from the ground state's."}, "notes": ["Spin–orbit coupling is left out, which can move the gradients at and beside Ir and Pt. In our tests it moved some heavy elements' by next to nothing, and Bi's in Bi₂Se₃ by over half."], "values": {"sites": {"Ir": {"isomer_shift_mm_per_s": -0.21, "quadrupole_splitting_mm_per_s": 2.32, "Vzz_1e21_V_per_m2": 14.9, "asymmetry": 0.27, "Vzz_axis": "along a"}}}, "structure": {"cell": {"a": 3.545, "b": 6.048, "c": 5.46}, "sites": [["Ir", "2a", 0, 0.0491, 0], ["Pt", "2b", 0.5, 0.4491, 0.011], ["Si", "2a", 0, 0.32, 0.6787], ["Si", "2b", 0.5, 0.1606, 0.321]], "relaxed_in": "r²SCAN", "starting_structure": "a calculated one from the Open Quantum Materials Database"}, "ground_state": {"method": "r²SCAN", "program": "dft", "energy_above_hull_meV_per_atom": 0, "magnetic_order": "none"}, "notes_on_the_results": {"notes": ["The parameters are for atoms at rest. Velocities are for the γ ray of 73 keV. The splitting has the sign of eQVzz, for the ground level's tabulated quadrupole moment Q of +751 mb (Stone, IAEA, INDC(NDS)-0833, 2021).", "By Löwdin's projections in the DFT code, Ir's d orbitals hold 8.12 electrons, and dxy + dx²−y² − (dxz + dyz)/2 − dz² is −0.12, with z along the axis of Vzz. These counts move charge from anions to cations, so they compare only between sites with like neighbours, and to about 0.03 electron. A positive imbalance makes Vzz more positive, but uneven p orbitals, which aren't counted, often outweigh it.", "The isomer shift is against Ir metal, from the density at the nucleus by a straight line that is fitted to the measured shifts of 7 sites. So few sites make the known error itself unsure, and five of them are complex ions, which we calculated in salts of our own choice."]}, "run_times": {"this_property": ["r²SCAN single point with electric field gradients (8 atoms, 3,300 k-points): 80 s on 4 vCPUs (Intel Xeon).", "r²SCAN single point with electric field gradients on a coarser k-mesh as a check (8 atoms, 1,584 k-points): 50 s on 4 vCPUs (Intel Xeon).", "r²SCAN single point (8 atoms, 756 k-points): 37 s on 4 vCPUs (AMD EPYC).", "Together these used 11 vCPU-minutes."]}}